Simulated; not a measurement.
{"material": "amorphous SiO₂/largely crystalline HfO₂ with an oxide layer of 50% La and 50% Ra", "family": "dipole layers between amorphous silica and largely crystalline hafnia", "design": {"dopant": "La", "codopant": "Ra", "share": 50}, "added_cations_1e14_per_cm2": {"La": 3.63, "Ra": 3.63}, "method": "Learned potentials made this structure. NEP89 quenched the two films, and PET-MAD relaxed them, and then, with every mass set to 25 u, melted the middle of the stack at 5000 K, held it at 3200 K for 4.5 ps, cooled it to 1400 K in 9 ps and then to 100 K, and relaxed it. r²SCAN at 500 eV (PAW, Γ point, dipole correction) then relaxed it for up to 12 steps, towards 0.12 eV/Å. Atoms tagged 0 stayed where the potentials put them, and those tagged 2 moved as one body. The undoped stacks' and crystalline oxides' values were calculated beforehand in the DFT code, with the same PAW files. A threshold shift is the vacuum step of a blank, which is the same stack with a layer of HfO₂, less this stack's.", "check_against_measurements": "This method missed its check: for six elements, differences between mean shifts were 0.32 V off, where 0.25 was allowed and predicting no change gives 0.44. That supports a large change's direction, and not its size. The other quantities are unchecked. No measured shift was compared for Ra.", "limits": "There is no silicon channel, gate metal or fixed charge, and the layer was put at the interface by hand. The potentials have no explicit long-range electrostatics. PET-MAD's energies favour large dipoles more than r²SCAN's do, so it probably exaggerates differences between layers. The slab's free faces can set its gap. The melt's height is fixed by an assumed volume for each oxide, which the added thickness mostly repeats.", "note": "This is one small glass. Its step scatters from glass to glass by 0.6 to 1.2 V, depending on the layer, so only the mean of many is a prediction. A state's shares are as the DFT code divides it among the atoms, and another division would give other shares.", "zero_of_the_shifts": "The blank only adds HfO₂ to HfO₂, which should shift nothing, yet its vacuum step lies 0.26 ± 0.05 V from that of the stack with no layer, for an unknown cause. So the zero of these shifts is unsure by about that much, and those from the blank were mostly more negative than the measured ones.", "threshold_shift_of_all_cells_V": {"mean": -1.103, "standard_error": 0.084, "cells": 127, "mean_from_the_stack_with_no_layer": -0.842}, "r2SCAN": {"vacuum_step_hafnia_less_silica_eV": -0.574, "slab_gap_eV": 3.62, "highest_filled_state_shares": {"O": 0.95, "Si": 0.0, "Hf": 0.05, "La": 0.0, "Ra": 0.0}, "lowest_empty_state_shares": {"O": 0.53, "Si": 0.02, "Hf": 0.05, "La": 0.3, "Ra": 0.09}, "threshold_shift_V": -1.066, "largest_force_left_eV_per_angstrom": 0.148, "dopants": {"La": {"effective_coordination_number": 4.24, "oxygen_bond_angstrom": 2.346, "share_of_its_oxygens_on_Si": 0.71, "share_of_its_oxygens_on_Hf": 0.35}, "Ra": {"effective_coordination_number": 6.15, "oxygen_bond_angstrom": 2.802, "share_of_its_oxygens_on_Si": 0.33, "share_of_its_oxygens_on_Hf": 0.79}}, "Si_O_Si_bridges": 41, "oxygens_on_one_Si": 14, "O_O_bonds": 0}, "HSE06_on_that_structure": {"vacuum_step_hafnia_less_silica_eV": -0.691, "slab_gap_eV": 4.686}, "structure_from_the_learned_potentials": {"cell_angstrom": [10.5, 10.5, 30.0], "elements": "O O Si O Si O Si O O O O Si O Si O O Si O O O O O O Si O O O O Si O O O Si Si Si O O Si O O Si O Si O O Si Si O O Si O Si Si O Si Si O O O O O O O O O O O Si O O Si Si O O Hf Hf O O O Hf Hf O O O O Hf Hf O Hf O Hf Hf O O O O O O O Hf Hf O O O O O O O O O Hf Hf O O O Hf Hf O O Hf O Hf O O O O Hf O Hf Hf O Hf Hf O O O O O Hf O Hf O O O La La O O O Ra Ra O O O Ra Ra La O O O La O", "tags": "000011001110110101010000001100001000010110110011101011110100011001001010111221221112122122212111212211112111122112121222212221112221122212121221111111111111111111", "positions_angstrom": [[2.664, 7.051, 7.598], [5.564, 3.476, 8.069], [6.219, 0.589, 7.099], [2.446, 10.055, 9.009], [5.411, 2.21, 11.576], [6.218, 1.064, 10.651], [6.163, 3.412, 6.569], [1.375, 8.033, 5.565], [0.785, 9.258, 14.228], [6.605, 6.489, 10.067], [9.185, 10.008, 12.592], [8.824, 4.387, 7.387], [5.023, 6.341, 12.278], [7.846, 3.757, 11.615], [7.292, 1.156, 8.211], [2.316, 4.111, 15.129], [5.41, 6.345, 6.075], [4.077, 7.075, 9.958], [6.736, 7.254, 5.766], [0.229, 9.729, 10.403], [0.376, 8.959, 7.816], [8.032, 5.595, 8.067], [9.531, 3.603, 8.627], [0.558, 3.048, 8.649], [3.46, 4.846, 8.648], [6.916, 9.828, 6.365], [4.713, 1.265, 12.68], [6.646, 2.945, 12.422], [0.179, 8.973, 6.218], [4.008, 6.889, 5.381], [3.392, 2.081, 8.669], [5.607, 4.732, 5.751], [1.258, 4.797, 14.065], [7.649, 8.38, 6.557], [3.836, 6.4, 8.525], [9.908, 4.815, 6.246], [5.872, 1.86, 6.102], [9.699, 9.05, 13.925], [5.21, 6.528, 7.674], [1.497, 7.664, 9.963], [0.443, 2.912, 11.7], [7.77, 8.082, 8.167], [5.394, 7.141, 10.896], [9.183, 6.891, 10.081], [9.162, 8.438, 5.919], [3.307, 0.58, 8.047], [7.907, 6.79, 9.137], [0.505, 1.313, 12.002], [7.883, 5.228, 12.212], [0.934, 4.253, 6.141], [10.232, 4.661, 14.543], [4.21, 3.451, 8.933], [7.486, 1.608, 9.738], [8.735, 9.518, 15.131], [1.18, 9.043, 9.227], [5.011, 6.938, 13.796], [0.987, 2.714, 5.519], [4.624, 3.226, 10.559], [1.383, 4.032, 7.67], [1.86, 5.415, 5.507], [4.829, 0.07, 7.795], [1.018, 3.143, 10.196], [8.782, 0.925, 10.442], [2.594, 0.757, 6.592], [7.766, 3.491, 6.587], [9.398, 3.29, 11.872], [0.278, 0.039, 5.712], [2.464, 6.873, 5.978], [3.868, 8.052, 14.061], [0.528, 1.597, 7.901], [9.948, 0.242, 11.329], [1.073, 1.298, 6.371], [4.87, 3.264, 16.427], [2.222, 10.065, 20.146], [6.51, 3.59, 17.586], [2.397, 8.798, 24.198], [0.926, 8.801, 22.805], [1.007, 8.872, 18.198], [8.897, 8.809, 22.597], [2.399, 1.796, 24.198], [0.593, 8.812, 20.243], [7.556, 6.712, 20.439], [4.976, 7.084, 20.896], [1.251, 0.049, 24.619], [9.474, 1.516, 18.57], [2.398, 5.294, 24.196], [10.315, 3.547, 23.082], [2.308, 4.719, 17.907], [7.652, 5.3, 24.182], [3.696, 7.047, 24.568], [5.061, 7.049, 23.092], [2.563, 10.331, 17.977], [3.695, 0.047, 24.573], [5.061, 3.742, 20.901], [6.75, 9.144, 18.86], [1.71, 6.311, 13.717], [8.898, 1.799, 22.6], [4.893, 10.346, 20.971], [0.93, 5.297, 22.799], [5.059, 0.048, 23.095], [7.773, 8.769, 20.534], [2.186, 7.407, 19.901], [10.266, 0.143, 20.991], [10.214, 7.092, 21.027], [3.643, 8.802, 22.612], [5.29, 5.248, 18.231], [7.573, 4.302, 19.441], [6.704, 1.694, 18.079], [9.446, 7.549, 13.371], [6.173, 8.8, 22.799], [5.062, 3.548, 23.092], [3.726, 8.662, 20.5], [9.975, 3.5, 20.87], [6.175, 1.797, 22.806], [7.433, 0.388, 20.554], [10.316, 7.049, 23.081], [1.504, 6.622, 18.053], [8.948, 7.052, 24.55], [6.505, 0.046, 24.617], [7.65, 8.8, 24.184], [8.901, 5.3, 22.597], [5.892, 5.362, 20.204], [1.251, 3.549, 24.619], [8.946, 0.051, 24.561], [3.647, 1.795, 22.612], [0.666, 7.06, 16.286], [9.016, 1.607, 20.451], [10.338, 5.642, 18.753], [7.653, 1.797, 24.188], [10.313, 0.051, 23.085], [3.695, 3.544, 24.568], [2.096, 7.944, 15.143], [5.694, 0.363, 19.188], [6.175, 5.3, 22.798], [6.506, 3.552, 24.613], [1.254, 7.046, 24.613], [3.195, 6.884, 16.734], [8.946, 3.55, 24.553], [9.192, 5.38, 20.364], [3.647, 5.294, 22.612], [3.726, 4.878, 16.455], [0.929, 1.8, 22.803], [6.507, 7.05, 24.612], [4.268, 9.184, 18.622], [8.137, 5.792, 14.358], [0.285, 6.702, 11.493], [2.969, 9.574, 16.14], [4.973, 5.767, 14.941], [3.906, 1.249, 18.536], [5.677, 7.887, 16.901], [2.635, 2.816, 20.263], [6.444, 7.742, 14.04], [9.273, 8.896, 19.322], [7.521, 3.208, 10.095], [10.328, 3.552, 17.051], [3.132, 1.451, 14.814], [6.534, 9.888, 12.787], [1.356, 3.861, 12.659], [5.774, 8.663, 11.295], [7.777, 4.333, 16.324], [9.7, 10.123, 17.288], [1.2, 0.999, 17.086]]}, "structure_after_r2SCAN": {"cell_angstrom": [10.5, 10.5, 30.0], "elements": "O O Si O Si O Si O O O O Si O Si O O Si O O O O O O Si O O O O Si O O O Si Si Si O O Si O O Si O Si O O Si Si O O Si O Si Si O Si Si O O O O O O O O O O O Si O O Si Si O O Hf Hf O O O Hf Hf O O O O Hf Hf O Hf O Hf Hf O O O O O O O Hf Hf O O O O O O O O O Hf Hf O O O Hf Hf O O Hf O Hf O O O O Hf O Hf Hf O Hf Hf O O O O O Hf O Hf O O O La La O O O Ra Ra O O O Ra Ra La O O O La O", "tags": "000011001110110101010000001100001000010110110011101011110100011001001010111221221112122122212111212211112111122112121222212221112221122212121221111111111111111111", "positions_angstrom": [[2.664, 7.051, 7.598], [5.564, 3.476, 8.069], [6.219, 0.589, 7.099], [2.446, 10.055, 9.009], [5.468, 2.296, 11.578], [6.379, 1.154, 10.729], [6.163, 3.412, 6.569], [1.375, 8.033, 5.565], [0.501, 9.507, 14.098], [6.602, 6.503, 10.055], [9.02, 10.177, 12.363], [8.824, 4.387, 7.387], [5.032, 6.385, 12.258], [7.868, 3.842, 11.562], [7.292, 1.156, 8.211], [2.007, 4.254, 15.148], [5.41, 6.345, 6.075], [4.088, 7.099, 9.935], [6.736, 7.254, 5.766], [0.246, 9.654, 10.428], [0.376, 8.959, 7.816], [8.032, 5.595, 8.067], [9.531, 3.603, 8.627], [0.558, 3.048, 8.649], [3.46, 4.846, 8.648], [6.916, 9.828, 6.365], [4.737, 1.357, 12.657], [6.616, 3.165, 12.397], [0.179, 8.973, 6.218], [4.008, 6.889, 5.381], [3.392, 2.081, 8.669], [5.607, 4.732, 5.751], [1.034, 4.9, 14.014], [7.649, 8.38, 6.557], [3.836, 6.4, 8.525], [9.908, 4.815, 6.246], [5.872, 1.86, 6.102], [9.432, 9.285, 13.751], [5.21, 6.528, 7.674], [1.538, 7.636, 9.906], [0.377, 2.933, 11.667], [7.77, 8.082, 8.167], [5.402, 7.193, 10.878], [9.205, 6.927, 9.995], [9.162, 8.438, 5.919], [3.307, 0.58, 8.047], [7.895, 6.792, 9.128], [0.547, 1.318, 11.918], [8.064, 5.328, 12.062], [0.934, 4.253, 6.141], [9.979, 4.801, 14.393], [4.21, 3.451, 8.933], [7.561, 1.683, 9.706], [8.352, 9.889, 14.797], [1.202, 9.018, 9.213], [4.747, 7.073, 13.718], [0.987, 2.714, 5.519], [4.633, 3.239, 10.536], [1.383, 4.032, 7.67], [1.86, 5.415, 5.507], [4.829, 0.07, 7.795], [1.004, 3.176, 10.19], [8.99, 1.063, 10.155], [2.594, 0.757, 6.592], [7.766, 3.491, 6.587], [9.316, 3.149, 11.891], [0.278, 0.039, 5.712], [2.464, 6.873, 5.978], [3.562, 8.168, 13.759], [0.528, 1.597, 7.901], [9.954, 0.303, 11.188], [1.073, 1.298, 6.371], [4.647, 3.598, 16.469], [1.698, 10.634, 19.751], [6.204, 4.077, 17.571], [1.728, 9.328, 23.922], [0.258, 9.331, 22.528], [0.7, 9.278, 17.821], [8.229, 9.339, 22.321], [1.73, 2.326, 23.921], [0.094, 9.384, 19.869], [6.976, 7.266, 20.12], [4.343, 7.555, 20.654], [0.583, 0.579, 24.342], [9.125, 1.882, 18.342], [1.729, 5.824, 23.919], [9.646, 4.077, 22.806], [1.942, 5.122, 17.868], [6.983, 5.83, 23.906], [3.027, 7.577, 24.292], [4.392, 7.579, 22.816], [2.274, 10.705, 17.59], [3.026, 0.577, 24.297], [4.454, 4.238, 20.663], [6.368, 9.704, 18.567], [1.492, 6.398, 13.613], [8.229, 2.329, 22.324], [4.245, 10.888, 20.714], [0.261, 5.827, 22.523], [4.39, 0.578, 22.818], [7.534, 9.241, 20.207], [1.585, 7.906, 19.758], [9.532, 0.544, 20.699], [9.467, 7.788, 20.733], [2.975, 9.332, 22.336], [4.91, 5.705, 18.051], [7.062, 4.848, 19.384], [6.508, 2.358, 18.597], [9.15, 7.767, 13.304], [5.504, 9.33, 22.522], [4.393, 4.077, 22.816], [3.158, 9.149, 20.248], [9.359, 3.99, 20.6], [5.507, 2.327, 22.529], [6.888, 0.685, 20.514], [9.648, 7.579, 22.804], [1.09, 7.013, 17.876], [8.28, 7.582, 24.274], [5.836, 0.576, 24.34], [6.982, 9.33, 23.908], [8.232, 5.83, 22.321], [5.33, 5.869, 20.064], [0.582, 4.079, 24.342], [8.278, 0.581, 24.284], [2.979, 2.325, 22.335], [0.33, 7.321, 16.053], [8.243, 2.134, 20.074], [9.881, 6.136, 18.566], [6.984, 2.327, 23.912], [9.644, 0.581, 22.809], [3.027, 4.074, 24.292], [1.872, 8.143, 14.992], [5.264, 0.789, 19.074], [5.507, 5.83, 22.522], [5.837, 4.082, 24.337], [0.585, 7.576, 24.337], [2.831, 7.186, 16.577], [8.277, 4.08, 24.277], [8.66, 5.908, 20.116], [2.978, 5.824, 22.335], [3.41, 5.127, 16.424], [0.26, 2.33, 22.527], [5.838, 7.58, 24.335], [3.82, 9.521, 18.425], [7.894, 5.937, 14.249], [0.19, 6.949, 11.518], [2.759, 9.842, 15.812], [4.589, 5.953, 14.878], [3.604, 1.61, 18.148], [5.342, 8.178, 16.798], [2.066, 3.049, 20.002], [6.151, 7.889, 14.085], [8.896, 9.358, 18.778], [7.532, 3.286, 10.048], [10.133, 3.909, 16.961], [2.499, 1.504, 14.242], [6.374, 9.966, 12.847], [1.239, 3.854, 12.682], [5.771, 8.711, 11.248], [7.522, 4.692, 16.283], [9.426, 10.594, 16.889], [0.901, 1.344, 16.623]]}, "run_times": ["melt and quench of 2 cells with the learned potential PET-MAD, 64 runs (162 atoms): 2,928 to 5,736 s each on 4 vCPUs (AMD EPYC, Intel Xeon).", "r²SCAN relaxation, 128 runs (162 atoms): 255 to 2,929 s each on 16 vCPUs (AMD EPYC, Intel Xeon).", "HSE06 single point, 4 runs (162 atoms): 498 to 577 s each on 16 vCPUs (AMD EPYC)."]}